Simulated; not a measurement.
{"formula": "Li5GaO4", "space_group": "Pbca", "property": "orbital make-up of the electronic states", "method": {"name": "r²SCAN, with Löwdin's projections of the states", "program": "our DFT code", "known_error": "In our tests on 61 crystals, our DFT code and VASP agreed within 0.05 eV on a centre and 1 point on a share nine times in ten, but another choice of orbitals often changes a share by 10 to 60% of itself, and typically moves a centre by 0.1 eV, or by 0.3 for an early metal's d and 0.7 for a metal's p."}, "notes": ["Our DFT code projects the states on free atoms' orbitals, made orthogonal by Löwdin's method, and our own script averages over energy, so counts and shares are approximate.", "A shell's centre is the mean energy of the middle 80% of its filled states, over all its element's atoms, and its marks are the means around their 10% and 90% points. Its count includes its share of the bonds, so a formally empty shell has one too.", "What a shell has below the lowest energy that is counted, as in the 2s bands of N, O and F, is left out, so its count can be short.", "Energies are from the valence-band top, and states are counted down to −12 eV, or −17 for Ga 4s. A shell may have gaps between its marks, so its centre is a mean and needn't be a level. Weight in a distant band can pull a mark far out, and the centre too.", "The shares of the highest filled and the lowest empty state are means over any states that are degenerate with them. Those within 0.3 eV can differ, since a flatter band nearby can outweigh that state.", "The remaining notes are on the crystal's structure and ground state.", "The gap in r²SCAN is typically 20 to 30% too narrow, by our tests."], "caution": "Some of these results are doubtful; see the notes after them.", "structure": {"cell": {"a": 9.046, "b": 9.135, "c": 9.115}, "sites": [["Li", "8c", 0.1032, 0.1568, 0.1184], ["Li", "8c", 0.1044, 0.6465, 0.8729], ["Li", "8c", 0.127, 0.1211, 0.8543], ["Li", "8c", 0.164, 0.1202, 0.3927], ["Li", "8c", 0.1401, 0.6063, 0.6113], ["Ga", "8c", 0.1175, 0.6175, 0.1453], ["O", "8c", -0.0005, 0.7439, 0.0325], ["O", "8c", 0.0131, 0.0049, 0.2497], ["O", "8c", 0.2385, 0.7453, 0.2491], ["O", "8c", 0.2446, 0.5338, 0.0083]], "relaxed_in": "r²SCAN", "starting_structure": "a measured one from the Crystallography Open Database"}, "values": {"filled_shells": {"Ga 4s": {"electrons_per_atom": 0.5, "centre_eV": -4.58, "lower_mark_eV": -5.3, "upper_mark_eV": -4.3}, "Ga 4p": {"electrons_per_atom": 0.9, "centre_eV": -2.56, "lower_mark_eV": -3.0, "upper_mark_eV": -1.7}, "O 2p": {"electrons_per_atom": 5.3, "centre_eV": -1.26, "lower_mark_eV": -3.3, "upper_mark_eV": -0.3}}, "shares_within_0.3_eV_of_the_valence_band_top_percent": {"O 2p": 97, "the rest": 3}, "shares_within_0.3_eV_of_the_conduction_band_bottom_percent": {"O 2p": 11, "Ga 4s": 10, "Ga 4p": 5, "the rest": 73}, "shares_of_the_highest_filled_state_percent": {"O 2p": 97, "the rest": 3}, "shares_of_the_lowest_empty_state_percent": {"Ga 4s": 10, "O 2p": 8, "Ga 4p": 5, "the rest": 76}}, "ground_state": {"method": "r²SCAN", "program": "our DFT code", "energy_above_hull_meV_per_atom": 0, "magnetic_order": "none"}, "notes_on_the_results": {"notes": ["The rest of the states lies in shells that aren't named, such as most elements' outer s, or in no orbital, as between the atoms. At the conduction-band bottom it is so large that the named shells are a poor description. Most metals' empty p shells aren't projected on, so their neighbours' counts and shares take in part of that weight."]}, "run_times": {"this_property": ["Our DFT code, r²SCAN single point with density of states (80 atoms, 3×3×3 k-mesh, 6×6×6 k-mesh for the density of states): 4.2 min on 16 vCPUs (AMD EPYC)."]}}